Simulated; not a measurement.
{"formula": "Rh2CoSn", "space_group": "I4/mmm", "property": "magnetocrystalline anisotropy and orbital moments", "method": {"name": "r²SCAN with spin–orbit coupling, in the projected form, by second variation, summed by tetrahedra", "program": "dft", "known_error": "On 20 ferromagnetic metals in our tests, given their measured structures and orders, it had the measured easy direction for 16 and the anisotropy constant within a factor of two for 10, but another order can reverse its sign. r²SCAN has no unique form for spins that can tilt. On 60 random magnets with small cells, in the DFT code but with smearing, older PAW data and coarser k-meshes, the spin–orbit part in its multicollinear form, which we trust less, differed from the projected form's by a median of 21%, and had the other sign for 6. In the projected form, second variation came within 10% of self-consistent runs for 56 of the 58 of those that had both."}, "notes": ["The anisotropy field is 2K/M, the magnetic hardness is √(K/μ₀M²), and the bound on the energy product is for a coercivity as large as that field.", "The anisotropy is for 0 K, and includes the dipolar energy. We haven't tested the orbital moments against measurements.", "The remaining notes are on the crystal's structure and ground state.", "r²SCAN puts the magnetic metals Cr, Fe and Co too low in energy beside many of their compounds, so one that has been made can seem unstable, most of all where that element is among its competing phases.", "r²SCAN can give a metal moments that are too large, or that the real one lacks, and can choose the wrong order."], "values": {"anisotropy_constant_MJ_per_m3": 1.26, "anisotropy_energy_meV_per_magnetic_atom": 0.46, "easy_axis": "c", "direction_is_clear_of_the_k_point_error": true, "anisotropy_field_T": 5.9, "magnetic_hardness_parameter": 2.33, "bound_on_the_energy_product_kJ_per_m3": 58, "spin_magnetisation_T": 0.54, "orbital_moments_μB": {"spins along c": {"Rh": 0.014, "Co": 0.108}, "spins along a": {"Rh": 0.021, "Co": 0.103}}}, "measured": ["Measured: saturation moment per atom 0.61 μB."], "structure": {"cell": {"a": 4.289, "c": 6.39}, "sites": [["Rh", "4d", 0, 0.5, 0.25], ["Co", "2a", 0, 0, 0], ["Sn", "2b", 0, 0, 0.5]], "relaxed_in": "r²SCAN", "starting_structure": "a calculated one from the Materials Project"}, "ground_state": {"method": "r²SCAN", "program": "dft", "energy_above_hull_meV_per_atom": 15, "magnetic_order": "ferromagnetic"}, "notes_on_the_results": {"notes": ["Spin–orbit coupling is added to the collinear state by second variation. In r²SCAN the spin moments within atomic spheres are Rh 0.37, Co 2.13 μB. The magnetic atoms are taken to be those of Co.", "The easy axis is c. Spins at right angles to it, along a, cost 0.46 meV per magnetic atom more, so K = 1.26 MJ/m³, to within about 0.07 from the k-points and how they are summed.", "In meV per magnetic atom, the energy along a less that along c is made of +0.43 from spin–orbit coupling in second variation with smearing, +0.03 from removing the smearing and +0.00 from the dipolar fields between the atoms (without a sample's shape). Half the change in each element's spin–orbit energy is Rh +0.33, Co +0.02, Sn +0.06. That splits what two elements cause together equally between them, and would add up to the first part if second order were exact.", "Orbital moments are means over a site's atoms, projected on orthogonalised (Löwdin) atomic orbitals, in second variation, and positive where parallel to the atom's spin.", "The dipolar part is summed over the spin density of the run without spin–orbit coupling. It leaves out each atom's field on itself, taking an atom to be all the points that lie nearest to it.", "In its projected form, r²SCAN sees the spin density only along the direction that is being tested, so a tilt of the spins away from that direction has no exchange field.", "The finest k-mesh has 5,832 points. The directions' energies are summed on it by tetrahedra, which have no smearing but converge more slowly with the k-mesh. The density, the spin and orbital moments and the elements' shares have a Gaussian smearing of 0.1 eV. The PAW data and the cutoff, of 561 eV, are the defaults of the DFT code."]}, "run_times": {"this_property": ["r²SCAN single point (4 atoms, 9×9×9 k-mesh, spin-polarised): 13 s on 4 vCPUs (Intel Xeon).", "NumPy and SciPy, dipolar sum over the spin density: 2 s on 4 vCPUs (Intel Xeon).", "r²SCAN single point with force-theorem magnetic anisotropy, continued from the converged state (4 atoms, 9×9×9 k-mesh, 18×18×18 k-mesh for the non-self-consistent bands, spin-polarised): 83 s on 4 vCPUs (Intel Xeon).", "Together these used 6.5 vCPU-minutes."]}}